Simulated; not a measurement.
{"formula": "Cs2CaMgP2", "space_group": "P-4m2", "property": "electric field gradients and quadrupole couplings", "method": {"name": "r²SCAN+rVV10", "program": "dft", "known_error": "In our tests on 74 crystals, 83 quadrupole couplings of various elements lay typically 10% from the measured ones, and within 25% four times in five, though small ones can be far off."}, "notes": ["The gradients are for atoms at rest. Vzz is the tensor's principal value of largest size. A coupling is the size of eQVzz/h, for the isotope's tabulated quadrupole moment Q (Stone, IAEA, INDC(NDS)-0833, 2021).", "The remaining notes are on the crystal's structure and ground state.", "The gap in r²SCAN+rVV10 is typically 20 to 30% too narrow, by our tests."], "caution": "The crystal's structure or ground state is in some doubt; see the notes after the results.", "values": {"sites": {"Cs": {"Vzz_1e21_V_per_m2": 1.57, "asymmetry": 0.66, "isotope": "133Cs", "quadrupole_coupling_size_MHz": 0.13, "highest_NQR_line_MHz": 0.027}, "Ca": {"Vzz_1e21_V_per_m2": 1.96, "asymmetry": 0.0, "isotope": "43Ca", "quadrupole_coupling_size_MHz": 1.94, "highest_NQR_line_MHz": 0.415}, "Mg": {"Vzz_1e21_V_per_m2": 1.12, "asymmetry": 0.0, "Vzz_axis": "along c", "isotope": "25Mg", "quadrupole_coupling_size_MHz": 5.38, "highest_NQR_line_MHz": 1.61}, "P": {"Vzz_1e21_V_per_m2": -4.9, "asymmetry": 0.69}}}, "structure": {"cell": {"a": 4.774, "c": 8.196}, "sites": [["Cs", "2g", 0, 0.5, 0.3677], ["Ca", "1a", 0, 0, 0], ["Mg", "1b", 0.5, 0.5, 0], ["P", "2g", 0, 0.5, 0.8268]], "relaxed_in": "r²SCAN+rVV10", "starting_structure": "a calculated one from the Open Quantum Materials Database"}, "ground_state": {"method": "r²SCAN+rVV10", "program": "dft", "energy_above_hull_meV_per_atom": 22, "magnetic_order": "none"}, "notes_on_the_results": {"notes": ["The remaining notes are on the crystal's structure and ground state.", "The crystal's relaxation moved far from the starting structure.", "The crystal's strongest bonds, judged by their lengths, formed layers before its relaxation, and now form a three-dimensional network."]}, "run_times": {"this_property": ["r²SCAN+rVV10 single point with electric field gradients (6 atoms, 192 k-points): 12 s on 4 vCPUs (Intel Xeon)."]}}